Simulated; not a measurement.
{"formula": "Ba3Sr2", "space_group": "R-3m", "property": "orbital make-up of the electronic states", "method": {"name": "r²SCAN, with Löwdin's projections of the states", "program": "our DFT code", "known_error": "In our tests on 61 crystals, our DFT code and VASP agreed within 0.05 eV on a centre and 1 point on a share nine times in ten, but another choice of orbitals often changes a share by 10 to 60% of itself, and typically moves a centre by 0.1 eV, or by 0.3 for an early metal's d and 0.7 for a metal's p."}, "notes": ["Our DFT code projects the states on free atoms' orbitals, made orthogonal by Löwdin's method, and our own script averages over energy, so counts and shares are approximate.", "A shell's centre is the mean energy of the middle 80% of its filled states, over all its element's atoms, and its marks are the means around their 10% and 90% points. Its count includes its share of the bonds, so a formally empty shell has one too.", "Energies are from the Fermi level, and states are counted down to −17 eV. A shell may have gaps between its marks, so its centre is a mean and needn't be a level. Weight in a distant band can pull a mark far out, and the centre too.", "Densities of states are of both spins, and are converged to about 5%, except beside narrow peaks and in dips. Those at the Fermi level are averaged over about 0.1 eV, so beside a steep edge they take in its tail.", "The rest of the states lies in shells that aren't named, such as most elements' outer s, or in no orbital, as between the atoms. Most metals' empty p shells aren't projected on, so their neighbours' counts and shares take in part of that weight.", "The empty d shells of Ba and Sr are projected on for the shares, and not for the counts.", "The d shells of Ba and Sr are wide enough to take in part of the neighbours' states, so their weight at the Fermi level can be too high.", "These states are calculated without spin–orbit coupling, which would split Ba 5p."], "caution": "The crystal's structure or ground state is in some doubt; see the notes after the results.", "structure": {"cell": {"a": 4.507, "c": 54.888}, "sites": [["Ba", "3a", 0, 0, 0], ["Ba", "6c", 0, 0, 0.202], ["Sr", "6c", 0, 0, 0.3992]], "relaxed_in": "r²SCAN", "starting_structure": "a calculated one from the Alexandria database"}, "values": {"filled_shells": {"Ba 5p": {"electrons_per_atom": 6.0, "centre_eV": -14.67, "lower_mark_eV": -14.8, "upper_mark_eV": -14.6}}, "states_at_the_fermi_level_per_eV_per_atom": 1.13, "mean_states_per_eV_per_atom_in_ranges_from_the_fermi_level": {"−1.5 to 0 eV": 1.02, "−0.3 to 0 eV": 1.19, "0 to 0.3 eV": 1.22, "0 to 1.5 eV": 1.75}, "shares_at_the_fermi_level_percent": {"Ba 5d": 64, "Sr 4d": 22, "the rest": 14}, "states_at_the_fermi_level_per_eV_per_atom_of_its_element": {"Ba 5d": 1.2, "Sr 4d": 0.62}}, "ground_state": {"method": "r²SCAN", "program": "our DFT code", "energy_above_hull_meV_per_atom": 13, "magnetic_order": "antiferromagnetic"}, "notes_on_the_results": {"notes": ["Within 1.5 eV of the Fermi level the density of states, per eV and atom and averaged over about 0.1 eV, is highest (2.56) at +1.45 eV. Within 1.5 eV of the Fermi level it is lowest (0.54) at the lower end of that range.", "The remaining notes are on the crystal's structure and ground state.", "DFT often gives a metal weak moments that the real one lacks, so this one's may not be real."]}, "run_times": {"this_property": ["Our DFT code, r²SCAN single point with density of states, 4 runs (10 atoms, 9×9×9 k-mesh, 17×17×17 k-mesh for the density of states, spin-polarised): 7.5 to 12 min each on 16 vCPUs (AMD EPYC), summing to 40 min.", "Our DFT code, r²SCAN single point with density of states, 2 runs (10 atoms, 14×14×14 k-mesh, 17×17×17 k-mesh for the density of states, spin-polarised): 29 to 39 min each on 32 vCPUs (Intel Xeon).", "Together these used 47 vCPU-hours.", "Of these, the runs added for the analysis of the shells (methods run: r²SCAN) used 26 vCPU-hours.", "Of these, the runs added for the analysis of the Fermi level (methods run: r²SCAN) used 21 vCPU-hours.", "A calculation may also rest on runs that weren't added for it."]}}